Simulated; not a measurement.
{"film": "amorphous In–Ga–Zn oxide (In:Ga:Zn = 3:1:2)", "defect": "one added H", "series": "Added H atoms in amorphous In–Ga–Zn oxide (In:Ga:Zn = 3:1:2), from site to site", "method": "Plane-wave PAW DFT in our DFT code, at the one k-point (¼, ¼, ¼) and at the film's own fixed lattice. r²SCAN found the structures, with the middle of a smooth cutoff at 330 eV in the searches and then at 540 eV. HSE06, DD-PBE0 and HISS are single points at those structures, at 510 eV. DD-PBE0 has 1/ε∞ = 0.26 of exact exchange, by the film's calculated ε∞, and HISS is a double range-separated hybrid. An even number of electrons was relaxed without spin, and then tested for a lower magnetic state in r²SCAN, but in the hybrids only at saddles with a narrow gap. \"HSE06, relaxed\" is no single point, but has each structure converged again in HSE06. At each charge DFT relaxed starting structures about the site, and for a full shell that stayed there a learned potential proposed more. The lowest form at the site was taken, which needn't be the lowest in the cell. Where hops were searched, it then settled, step by step, into any lower minimum that it reaches with its electrons kept, either over less than 0.2 eV or, if that minimum is no hop away, by a way no higher than its lowest hop. Values are for the settled form unless they say otherwise. H was searched throughout one sphere, of radius 3.5 Å about an O, so its forms lie at different places. At +1 it's a hydroxyl. At −1 it was searched as H⁻ on metal, and separately as a hydroxyl beside two electrons that metals trap within 4.2 Å of the H, and a level takes the lower of those in each method unless it says otherwise. That second search mostly began by drawing two metals together as the O between them made way. It had no learned potential, hops or settling, so how fast its form arises is unknown, and charge 0 wasn't started from it. A formation energy has the Fermi level at the conduction edge, counts O from ½O₂ and H from ½H₂ at rest, and has Kumagai and Oba's correction for a charge's images. A level (q/q′) is the Fermi level at which those charges tie. Levels are counted from the same method's conduction edge in the perfect cell, with its atoms at rest, so a negative one is in the gap and a positive one in the band. That edge is at Γ, from a 2×2×2 mesh. Electrons that spread over more than a quarter of the atoms are the band's, and give no value. Atoms' shares and charges, lengths and harmonic wavenumbers are r²SCAN's. A free energy adds the ideal gas and three modes for each atom that comes or goes, and no other change in the film's vibrations or edges. To see whether the glass itself had relaxed, each full shell's form was undone, with any missing O put back in the best of up to 25 holes. A form one hop away wasn't, and may include such a gain. It's the end of one of the lowest few hops, and others may end lower. In, Ga and Zn count as bonded to O within 2.65, 2.35 and 2.5 Å, and to H within 2.45, 2.2 and 2.25. A bond to O is broken or made if it passes that by 0.15 Å on both sides. Coordinates are in Å from the O, the vacant site, the H or the middle of two H.", "film's_making": "The film is modelled by 7 cubic, periodic and stoichiometric cells of 168 atoms, with no surface and no hydrogen of their own. A learned potential cooled each from a melt, at 10 K/ps from 1,900 to 700 K, at no pressure. 1 more of this film's cells was dropped for beginning to crystallise. r²SCAN relaxed the cells to zero pressure, though a cube keeps a shear stress of about 1 GPa, and aged them: it put a vacancy (neutral, and +2) or a proton at each O, or a hydride beside each metal atom, relaxed, undid that and relaxed again, and kept any form that was over 0.04 eV lower with no O–O or metal–metal bond. A wider search can still find lower ones. A sputtered or ALD film isn't made so, and its structure may differ.", "known_errors": "At 34 sites r²SCAN's search was repeated with twice the effort and another seed. Of their 60 forms, 49 kept their energy within 0.05 eV. Seven came out lower, by up to 0.4 eV (about 30% of r²SCAN's gap), and four higher, by up to 0.75. Forms in five compositions were relaxed again in cells eight times as large, in r²SCAN at the lower cutoff and with no new search. Some bare vacancies then gave their electrons to the band, and fell by 0.4 to 1.5 eV (30% of r²SCAN's gap or more), so the small cell can hold forms that a film wouldn't. They were all three neutral ones whose filled level lay within 0.3 eV of the conduction edge, three of 13 from there to 0.7, and seven of nine at +1 within 0.6, but none of 13 deeper forms. With electrons kept at the defect, 39 levels moved by 0.05 eV (root mean square; 4% of that gap), and 81 formation energies by 0.06, but 20 others, in which more than five atoms move over 0.5 Å, by 0.18 (15%). At the same structures, 16 r²SCAN levels differed in VASP by 0.04 eV, and 40 formation energies by 0.07 (root mean squares; 3 and 5% of the gap). From each method's conduction edge, 29 levels lay on average 0.57 eV higher in r²SCAN than in the RPA with G₀W₀'s edge, and 0.40 higher in HSE06 (19 and 14% of G₀W₀'s gap). DD-PBE0's and HISS's differed from the RPA's by 2 and 5% of it (root mean squares), though their gaps are 17% wider. Those tests were made before the hydroxyl was searched at −1. With about twice the starts its energy stayed within 0.05 eV at 17 of 24 sites, fell at six, by up to 0.3 eV (about 25% of r²SCAN's gap), and rose at one, by 0.4. A site then also starts from the whole cell's other minima, which lowered about one in eight, by a median of 0.3 eV and up to 1.2. Others may be missed by as much. In cells eight times as large, 20 forms with two electrons trapped beside one H were relaxed again too. Five of the nine whose filled level lay over r²SCAN's conduction edge or within 0.3 eV of it gave them to the band, but none of 11 deeper ones. With their electrons kept, their levels moved by 0.05 eV (root mean square; 3% of r²SCAN's gap). With the hydroxyl, 13 r²SCAN levels differed in VASP by 0.02 eV (2% of the gap), and 11 lay on average 0.57 eV over the RPA's, HSE06's 0.36 over, DD-PBE0's 0.04 under and HISS's 0.06 over (19, 12, 1 and 2% of G₀W₀'s gap). The correction for images puts its whole charge at the H, which by a model of two point charges lowers its level by about 0.02 eV.", "lab_check": "We found no measured thermodynamic level or formation energy of this defect in an amorphous film, so those and their trends with composition are unchecked. r²SCAN and HSE06 make H a shallow donor in crystalline ZnO, In₂O₃ and β-Ga₂O₃, as H or muonium is observed to be, while DD-PBE0 and HISS put its (+1/−1) level 0.3 eV under β-Ga₂O₃'s conduction edge. In dense amorphous InGaZnO₄ each method makes the lowest H⁺ stabler than the lowest H⁻ up to the conduction edge, in all eight cells, and in HSE06 no neutral atom was stable at any of 58 sites, as measured carriers and muons imply. A hydroxyl beside two trapped electrons, which was searched after that check, is stabler than the cell's lowest H⁺ at the edge in one of them in DD-PBE0 and HISS, and in none in r²SCAN or HSE06. With no bar set, H⁻'s filled level there (at the 50 or so sites where it stood out from the valence band) was on average 27% shallower in HSE06 than a measured state that grows with H but may be OH's, and 3 to 6% deeper in HISS and DD-PBE0. Five of hydrogen's harmonic wavenumbers in crystalline ZnO and In₂O₃ were 5.3% from measured ones in r²SCAN (root mean square, with the stretches' anharmonicity taken out), which just misses our bar of 5%. HSE06's gap of amorphous InGaZnO₄ is 21% under measured ones, and DD-PBE0's and HISS's are 8 to 9% over.", "cell": {"atoms": "In36 Ga12 Zn24 O96", "side_Å": 12.87, "film's_density_g/cm³": 6.19}, "site": "cell 2, site 148, an O that was chosen at random, apart from its cell's others", "cell's_gap_eV": {"r²SCAN": 1.08, "HSE06": 2.16, "DD-PBE0": 2.94, "HISS": 3.06, "HSE06, relaxed": 2.2}, "calculated_static_permittivity_in_the_correction": 13.9, "charges": [{"charge": "+1", "starting_structures": "63, of which 12 went to another place or bonding", "hydrogen_is": "a hydroxyl", "hydrogen": [{"nearest_O_Å": 0.992, "next_O_Å": 1.72, "between_those_O_Å": 2.64, "nearest_O's_metals": "Ga at 1.92 Å (5 O), Zn at 2.07 Å (4 O), In at 2.52 Å (5 O)", "Bader_charge_e": 0.62}], "from_the_chosen_site_Å": 2.75, "film's_change": {"furthest_move": "Zn by 0.41 Å"}, "atoms_within_3.5_Å_xyz": "H 0.00 0.00 0.00; O -0.25 0.88 -0.38; O 0.32 -1.04 1.34; Zn -1.22 1.34 1.39; Ga 1.33 1.97 -0.38; Zn 0.53 -0.14 -2.60; O -2.39 -0.30 1.28; O 2.08 0.63 -1.69; O 0.18 -2.07 -1.90; In 0.89 -2.70 0.15; Ga -1.29 -1.68 1.95; O 2.57 1.25 0.86; In 1.82 0.18 2.53; O -0.11 1.23 2.96; In -2.17 1.76 -1.75; Zn 3.28 -0.24 -0.37; O -2.16 2.55 0.22; O 2.80 -1.87 0.42", "H's_wavenumbers_cm⁻¹": [3202, 1068, 864], "formation_energy_eV": {"r²SCAN": -0.97, "HSE06": -0.87, "DD-PBE0": -0.54, "HISS": -0.61, "HSE06, relaxed": -0.79}, "of_which_the_images'_correction_in_r²SCAN_eV": 0.09, "to_add_for_a_free_energy_eV": {"for its H, against 0.05 bar of H₂": {"100 °C": 0.44, "250 °C": 0.56}}}, {"charge": "0", "searched_without": "any start from the hydroxyl beside trapped electrons, which with one electron may be a form too, and the lowest", "starting_structures": "2, of which 1 gave electrons to the conduction band", "hydrogen_is": "H on metal", "hydrogen": [{"nearest_O_Å": 2.36, "its_metals": "Zn at 1.73 Å (4 O), In at 1.87 Å (5 O)", "Bader_charge_e": -0.31}], "from_the_chosen_site_Å": 2.7, "film's_change": {"furthest_move": "O by 1.33 Å", "move_over_0.5_Å": "1 O, 1 Ga, 1 In and 1 Zn", "bonds_broken": "3 In–O, 1 Ga–O and 1 Zn–O", "bonds_made": "1 In–O and 1 Ga–O"}, "formation_energy_eV": {"r²SCAN": 2.04, "HSE06": 2.49, "DD-PBE0": 2.52, "HISS": 2.69}}, {"charge": "−1", "searched_as": "H⁻ on metal", "starting_structures": "45, of which 6 went to another place or bonding and 16 gave electrons to the conduction band", "hydrogen_is": "H on metal", "hydrogen": [{"nearest_O_Å": 2.461, "its_metals": "In at 1.78 Å (5 O), Zn at 1.82 Å (4 O)", "Bader_charge_e": -0.42}], "from_the_chosen_site_Å": 2.71, "film's_change": {"furthest_move": "O by 1.39 Å", "move_over_0.5_Å": "1 O, 1 Ga, 1 In and 1 Zn", "bonds_broken": "3 In–O, 1 Ga–O and 1 Zn–O", "bonds_made": "1 In–O and 1 Ga–O"}, "atoms_within_3.5_Å_xyz": "H 0.00 0.00 0.00; In -0.44 -1.68 0.39; Zn -0.45 1.00 -1.46; O 1.38 0.60 -1.94; O -2.00 1.41 -0.24; O 0.87 -1.55 2.10; O -0.93 0.91 2.45; In -0.73 2.51 1.03; Zn 2.47 -0.87 -1.04; O 1.18 -2.43 -0.98; Zn -2.81 0.27 1.07; O 0.22 2.89 -0.90; O -1.73 -2.06 -1.43; O -2.45 -1.68 1.30; O 2.26 2.20 0.76; O -1.78 0.71 -2.92", "H's_wavenumbers_cm⁻¹": [1658, 809, 706], "highest_filled_Kohn–Sham_level_with_over_8%_on_H,_where_near_or_over_the_valence_edge_eV": {"r²SCAN": -0.75, "HSE06": -1.7, "DD-PBE0": -2.48, "HISS": -2.52, "HSE06, relaxed": -1.74}, "formation_energy_eV": {"r²SCAN": 1.24, "HSE06": 1.05, "DD-PBE0": 0.7, "HISS": 0.62, "HSE06, relaxed": 1.06}, "of_which_the_images'_correction_in_r²SCAN_eV": 0.07, "to_add_for_a_free_energy_eV": {"for its H, against 0.05 bar of H₂": {"100 °C": 0.31}}}, {"charge": "−1", "searched_as": "a hydroxyl beside two trapped electrons", "starting_structures": "93, of which 68 gave electrons to the conduction band, 5 trapped their charge elsewhere in the film and 3 went to another place or bonding", "hydrogen_is": "a hydroxyl", "hydrogen": [{"nearest_O_Å": 0.989, "next_O_Å": 1.69, "between_those_O_Å": 2.63, "nearest_O's_metals": "Ga at 1.91 Å (5 O), Zn at 2.02 Å (4 O)", "Bader_charge_e": 0.61}], "trapped_electrons": {"of_the_highest_filled_level": "In with 3 O has 24% (and gains 0.70 e), In with 5 O has 11% (and gains 0.29 e)", "closest_of_those_metals": "In–In at 2.90 Å, against 3.44 in the perfect film"}, "from_the_chosen_site_Å": 2.8, "film's_change": {"furthest_move": "O by 1.81 Å", "move_over_0.5_Å": "2 O and 1 Ga", "bonds_broken": "2 In–O and 1 Ga–O", "bonds_made": "1 Ga–O"}, "atoms_within_3.5_Å_xyz": "H 0.00 0.00 0.00; O -0.30 0.83 -0.44; O 0.27 -1.05 1.29; Zn -1.33 1.40 1.21; Ga 1.22 1.97 -0.50; Zn 0.39 -0.14 -2.65; O 1.97 0.63 -1.80; O -2.50 -0.25 1.21; In 0.76 -2.70 0.04; Ga -1.37 -1.60 1.87; O 2.45 1.25 0.76; O 0.07 -2.08 -2.01; In 1.71 0.24 2.47; O -0.26 1.25 2.85; Zn 3.14 -0.24 -0.46; O 2.70 -1.92 0.25; O -2.25 2.61 0.00", "H's_wavenumbers_cm⁻¹": [3229, 1078, 930], "trapped_electrons'_Kohn–Sham_level_eV": {"r²SCAN": 0.01, "HSE06": -0.46, "DD-PBE0": -1.17, "HISS": -0.9, "HSE06, relaxed": -0.6}, "formation_energy_eV": {"r²SCAN": 0.44, "HSE06": 0.19, "DD-PBE0": -0.14, "HISS": -0.13, "HSE06, relaxed": 0.17}, "of_which_the_images'_correction_in_r²SCAN_eV": 0.08, "to_add_for_a_free_energy_eV": {"for its H, against 0.05 bar of H₂": {"100 °C": 0.44}}, "relaxed_at_+1,_in_r²SCAN_at_the_lower_cutoff": {"over_the_form_given_at_+1_eV": 0.36, "film's_furthest_atom_from_its_first_place_Å": 1.71}}], "level_(+1/−1)_from_the_conduction_edge_eV": {"r²SCAN": 0.7, "HSE06": 0.53, "DD-PBE0": 0.2, "HISS": 0.24, "HSE06, relaxed": 0.48}, "that_level_with_each_form_at_−1_eV": {"searched as H⁻ on metal": {"r²SCAN": 1.1, "HSE06": 0.96, "DD-PBE0": 0.62, "HISS": 0.61, "HSE06, relaxed": 0.92}, "searched as a hydroxyl beside two trapped electrons": {"r²SCAN": 0.7, "HSE06": 0.53, "DD-PBE0": 0.2, "HISS": 0.24, "HSE06, relaxed": 0.48}}, "stable_charge_at_the_conduction_edge,_before_any_hop": {"r²SCAN": "+1", "HSE06": "+1", "DD-PBE0": "+1", "HISS": "+1", "HSE06, relaxed": "+1"}, "those_methods_agree_on_it": true, "notes": ["At charge 0, in relaxed HSE06, the electrons lie in the conduction band, so there is no value.", "At charge 0, the program warns of unconfirmed_state in HSE06, DD-PBE0 and HISS.", "At charge 0, the program warns of gap_may_close in relaxed HSE06.", "At charge 0, relaxing in HSE06 led to another structure, with a move of 1.6 Å, so that has no value.", "In the first form at −1, the film doesn't go back once the defect is undone, but in r²SCAN stays 0.26 eV over where it began.", "In the second form at −1, in r²SCAN, the highest filled level lies over the conduction edge or within 0.3 eV of it, so in a larger cell the band may take its electrons.", "In the second form at −1, the film doesn't go back once the defect is undone, but in r²SCAN stays 0.44 eV over where it began."], "note_on_the_runs": "A run of rough relaxations has up to four, with the time of all and the steps of the longest.", "run_times": ["rough r²SCAN relaxations of a search, in our DFT code, 34 runs (168 to 169 atoms): 39 to 647 s each on 8 vCPUs (AMD EPYC).", "relaxations with a learned potential, and not DFT, 2 runs (169 atoms): 5 s each on one shared H100.", "r²SCAN relaxation and single point, in our DFT code, 7 runs (168 to 169 atoms): 182 to 635 s each on 8 vCPUs (AMD EPYC, Intel Xeon).", "single points in HSE06, DD-PBE0, HISS, with the search for lower states, in our DFT code, 4 runs (168 to 169 atoms): 41 to 242 s each on one H200.", "HSE06 relaxation and single point, in our DFT code, 4 runs (168 to 169 atoms): 24 to 68 s each on one H200.", "r²SCAN force constants by finite differences, in our DFT code, 3 runs (169 atoms): 137 to 1,322 s each on 8 vCPUs (AMD EPYC, Intel Xeon).", "the molecule H₂ in each method, in our DFT code (2 atoms): 46 s on one H200.", "rough r²SCAN relaxations of a search, in our DFT code, 26 runs (168 to 169 atoms): 148 to 2,772 s each on 4 vCPUs (AMD EPYC, Intel Xeon).", "single points in HSE06, DD-PBE0, HISS, with the search for lower states, in our DFT code (169 atoms): 68 s on one H100.", "HSE06 relaxation and single point, in our DFT code (169 atoms): 27 s on one H100.", "single points in r²SCAN, HSE06, DD-PBE0, HISS, with the search for lower states, in our DFT code (168 atoms): 122 s on one H200.", "single points in HSE06, with the search for lower states, in our DFT code (168 atoms): 47 s on one H200."]}